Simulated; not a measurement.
{"material": "amorphous Si₄₃Y₂₆Al₂₄B₇ oxide", "nominal_atomic_percent": {"Al": 8.84, "B": 2.58, "O": 63.17, "Si": 15.84, "Y": 9.58}, "how_its_cells_were_made": "The learned potential PET-MAD-S 1.6 cooled 6 melts of about 101 atoms (starting temperature 4200 to 4500 K) at 110 to 120 K/ps, with its pressure corrected to DFT's, to 45% of their starting temperature, and then to 300 K in a few ps. VASP, in r²SCAN+rVV10 without spin, then relaxed each glass's atoms and volume at 0 K. Springs kept the hot anions from pairing. So fast a quench leaves more disorder than a real glass has, and the composition may really crystallise or unmix.", "cell": "Number 5 of 6. One cell's values scatter about the glass's.", "atoms_in_the_cell": {"Al": 9, "B": 2, "O": 62, "Si": 16, "Y": 9}, "structure": {"method": "A learned potential's quench, last relaxed in r²SCAN+rVV10 by our DFT code.", "cubic_cell_side_angstrom": 10.899, "positions_angstrom": {"Al": [[7.19, 6.51, 8.38], [6.9, 2.19, 0.73], [1.79, 1.44, 9.92], [1.23, 2.53, 1.85], [9.66, 6.02, 10.17], [2.39, 9.95, 8.84], [6.32, 10.58, 5.74], [3.22, 9.57, 4.86], [1.06, 4.72, 6.18]], "B": [[8.75, 9.02, 5.59], [2.57, 6.84, 4.66]], "O": [[9.09, 2.05, 10.53], [6.31, 2.41, 9.95], [2.36, 1.37, 2.59], [2.46, 8.04, 5.36], [1.84, 2.75, 0.17], [1.04, 10.38, 7.71], [1.79, 8.31, 9.24], [10.75, 5.35, 4.91], [10.39, 8.33, 10.58], [7.87, 8.97, 10.75], [8.62, 6.04, 0.68], [6.01, 7.84, 8.59], [7.65, 6.08, 6.75], [9.97, 9.05, 6.43], [9.44, 4.52, 2.72], [6.75, 5.1, 9.29], [5.39, 1.44, 1.52], [4.71, 6.25, 6.36], [4.51, 1.57, 3.97], [7.92, 1.0, 1.51], [2.8, 5.52, 1.07], [2.12, 10.71, 10.46], [3.73, 9.15, 7.9], [6.15, 4.09, 5.28], [4.93, 9.56, 5.22], [6.21, 1.5, 6.08], [7.98, 10.11, 5.64], [7.19, 5.87, 2.79], [8.55, 7.83, 5.03], [10.14, 0.82, 6.62], [0.55, 6.22, 10.4], [6.9, 2.33, 3.58], [1.88, 7.96, 1.0], [2.44, 0.24, 5.11], [5.0, 3.44, 8.1], [9.96, 10.63, 0.4], [5.55, 9.48, 1.64], [5.02, 6.86, 0.39], [3.24, 5.94, 9.42], [4.94, 10.27, 9.8], [10.57, 1.79, 1.82], [0.52, 6.28, 2.48], [3.66, 9.71, 3.14], [7.37, 3.77, 1.16], [2.97, 1.15, 8.52], [8.87, 2.62, 8.03], [1.08, 3.85, 2.98], [0.78, 5.96, 7.47], [6.06, 10.29, 7.52], [5.97, 7.95, 3.51], [0.41, 2.11, 8.98], [8.49, 2.73, 5.46], [2.89, 6.9, 3.33], [10.89, 3.21, 6.37], [2.42, 5.66, 5.34], [10.11, 4.32, 9.64], [2.24, 3.85, 7.36], [6.3, 10.73, 3.67], [2.58, 2.73, 5.09], [8.92, 6.8, 8.8], [9.46, 10.12, 8.79], [4.65, 4.24, 10.67]], "Si": [[5.73, 3.91, 9.49], [10.87, 4.96, 3.31], [8.15, 4.97, 1.85], [9.29, 9.51, 10.34], [5.29, 9.26, 8.54], [9.82, 2.78, 9.33], [2.91, 1.5, 4.1], [2.02, 6.63, 1.98], [4.02, 5.74, 10.86], [9.42, 1.13, 0.98], [6.91, 2.69, 5.16], [0.99, 7.78, 10.53], [5.83, 1.28, 3.07], [5.31, 9.38, 3.31], [9.54, 2.36, 6.58], [10.33, 10.29, 7.46]], "Y": [[9.71, 6.7, 6.65], [6.57, 6.38, 4.92], [6.78, 7.66, 1.29], [2.99, 7.04, 7.49], [3.88, 10.58, 1.0], [4.15, 4.2, 6.16], [1.59, 1.67, 6.81], [1.53, 4.51, 9.38], [5.26, 1.25, 8.37]]}}, "density": {"method": "The volume that VASP's r²SCAN+rVV10 gave after the learned potential's quench.", "known_error": "It was 4% from the measured density (root mean square) in 45 oxide glasses and dense films.", "g_per_cm3": 3.21}, "thermal_conductivity": {"method": "Calculated by the harmonic theory of Allen and Feldman, in r²SCAN+rVV10 without spin, by our plane-wave PAW DFT code. That relaxed the cell's atoms again at its volume, to 0.003 eV/Å, and found its force constants by perturbation theory, at 500 eV and Γ. They were interpolated to 4×4×4 wavevectors, with the long-ranged forces of the Born charges. A mode's diffusivity sums its couplings to the others by the heat flux, and we gave that sum's delta function a Gaussian's standard deviation of 1.4 meV, which is four spacings of the lower half of the modes. The modes have Bose–Einstein statistics, and the structure is frozen at every temperature. Anharmonicity, the long free paths of sound waves, any electrons' heat and a film's interfaces are left out.", "known_error": "It usually reads low, and it failed its check on films. For about 55 bulk oxide glasses at room temperature, it gave a median 0.8 of the measured value, and 0.65 to 1.1 for eight in ten. About a quarter of those were measured as diffusivities, which we multiplied by our own heat capacities. For 19 oxide and nitride films the median was 0.8 too, but that range was 0.5 to 1.6, and it predicted the changes between one laboratory's films no better than assuming none. In–Zn and In–Ga–Zn oxides read 0.45 to 0.75, and no oxide of Hf or Zr could be checked. Other temperatures are nearly unchecked, and the cold values can be much lower still, as Si₃N₄'s was at 100 K.", "at_300_k_w_per_m_k": 0.814, "along_x_y_and_z_at_300_k_w_per_m_k": [0.8, 0.824, 0.817], "by_temperature_w_per_m_k": {"100 K": 0.398, "150 K": 0.559, "200 K": 0.672, "250 K": 0.754, "300 K": 0.814, "400 K": 0.892, "500 K": 0.94, "600 K": 0.97}}, "dielectric_response": {"method": "Perturbation theory in r²SCAN+rVV10 by our DFT code, on a shifted 2×2×2 mesh, with the ions' part from the harmonic modes at Γ. One soft mode can dominate that part in a cell.", "known_error": "These weren't themselves checked against measurements. In 356 oxide cells both constants were a median 2% above those of a method in VASP, whose static constant erred by about 25% against measured oxides. That one was 1.6 to 1.8 times too high for five of nine films with much La or Zr, and only 0.4 to 0.6 of the four highest measured constants, those of Nb₂O₅, SrTa₂O₆, LaLuO₃ and a bismuth borate.", "electronic_dielectric_constant": 2.71, "static_dielectric_constant": 7.54, "mean_born_charges_e": {"Al": 2.77, "B": 2.16, "O": -1.82, "Si": 3.22, "Y": 3.54}}, "run_times": ["r²SCAN+rVV10 relaxation, perturbation theory with a field and Allen–Feldman sums in our DFT code (98 atoms): 449 s on 16 vCPUs (AMD EPYC)."]}